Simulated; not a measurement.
{"formula": "HgZn3Se4", "space_group": "Pmn2_1", "property": "orbital make-up of the electronic states", "method": {"name": "r²SCAN+rVV10, with Löwdin's projections of the states", "program": "our DFT code", "known_error": "In our tests on 61 crystals, our DFT code and VASP agreed within 0.05 eV on a centre and 1 point on a share nine times in ten, but another choice of orbitals often changes a share by 10 to 60% of itself, and typically moves a centre by 0.1 eV, or by 0.3 for an early metal's d and 0.7 for a metal's p."}, "notes": ["Our DFT code projects the states on free atoms' orbitals, made orthogonal by Löwdin's method, and our own script averages over energy, so counts and shares are approximate.", "A shell's centre is the mean energy of the middle 80% of its filled states, over all its element's atoms, and its marks are the means around their 10% and 90% points. Its count includes its share of the bonds, so a formally empty shell has one too.", "In our tests against measurement (in arXiv:1505.05245 and arXiv:2007.11150), r²SCAN put the d states of Zn and Cd 1.6 to 3.2 eV too high.", "Energies are from the valence-band top, and states are counted down to −17 eV. A shell may have gaps between its marks, so its centre is a mean and needn't be a level. Weight in a distant band can pull a mark far out, and the centre too.", "The shares of the highest filled and the lowest empty state are means over any states that are degenerate with them. Those within 0.3 eV can differ, since a flatter band nearby can outweigh that state.", "These states are calculated without spin–orbit coupling, which would split Hg 5d and Se 4p.", "The remaining notes are on the crystal's structure and ground state.", "Without spin–orbit coupling, a narrow gap in r²SCAN+rVV10 of a compound of Sb, Te, Hg or Tl can be too wide as well as too narrow."], "caution": "Some of these results are doubtful; see the notes after them.", "structure": {"cell": {"a": 8.127, "b": 7.031, "c": 6.69}, "sites": [["Hg", "2a", 0, 0.1651, 0], ["Zn", "2a", 0, 0.8261, 0.4948], ["Zn", "4b", 0.2495, 0.3357, 0.4927], ["Se", "2a", 0, 0.161, 0.3953], ["Se", "2a", 0, 0.8109, 0.86], ["Se", "4b", 0.2364, 0.6579, 0.3583]], "relaxed_in": "r²SCAN+rVV10", "starting_structure": "a calculated one from the Alexandria database"}, "values": {"filled_shells": {"Hg 5d": {"electrons_per_atom": 10.0, "centre_eV": -6.52, "lower_mark_eV": -6.9, "upper_mark_eV": -5.1}, "Zn 3d": {"electrons_per_atom": 10.0, "centre_eV": -6.55, "lower_mark_eV": -6.8, "upper_mark_eV": -6.0}, "Se 4p": {"electrons_per_atom": 5.1, "centre_eV": -2.58, "lower_mark_eV": -5.8, "upper_mark_eV": -0.8}}, "shares_within_0.3_eV_of_the_valence_band_top_percent": {"Se 4p": 89, "Zn 3d": 5, "Hg 5d": 3, "the rest": 2}, "shares_within_0.3_eV_of_the_conduction_band_bottom_percent": {"Se 4p": 15, "the rest": 85}, "shares_of_the_highest_filled_state_percent": {"Se 4p": 90, "Zn 3d": 5, "Hg 5d": 4, "the rest": 1}, "shares_of_the_lowest_empty_state_percent": {"Se 4p": 6, "the rest": 94}}, "ground_state": {"method": "r²SCAN+rVV10", "program": "our DFT code", "energy_above_hull_meV_per_atom": 15, "magnetic_order": "none"}, "notes_on_the_results": {"notes": ["At the conduction-band bottom the band is so light that few k-points lie near it, so the shares within 0.3 eV of it may be off by 10 points.", "The rest of the states lies in shells that aren't named, such as most elements' outer s, or in no orbital, as between the atoms. At the conduction-band bottom it is so large that the named shells are a poor description. Most metals' empty p shells aren't projected on, so their neighbours' counts and shares take in part of that weight."]}, "run_times": {"this_property": ["Our DFT code, r²SCAN+rVV10 single point with density of states (16 atoms, 48 k-points, 504-point k-mesh for the density of states): 72 s on 16 vCPUs (AMD EPYC)."]}}